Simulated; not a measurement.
{"formula": "(NH4)2Mg(SO4)2·6H2O", "space_group": "P2_1/c", "property": "relaxed structure and formation energy", "method": {"name": "r²SCAN+rVV10", "program": "dft", "known_error": "On molecular and organic crystals with hydrogen in our tests, none with a Hubbard U, it put 14 formation energies 0.1 eV per atom below their measured enthalpies, and made volumes 5% too small, on average. Its competing phases and elements may have used any of our builds. Put on one zero, their energies agreed within 0.13 meV per atom in nine of ten, but about one magnetic run in fifty ended in another state."}, "notes": ["The hull is built from a list of measured and predicted phases of these elements, in the same method. Most of those were relaxed by a learned potential and then loosely by DFT, which in a few left the potential's cell as it was.", "The formation energy leaves out zero-point energy, which matters with so much hydrogen, and in our tests those of compounds rich in N–H bonds lay 0.06 to 0.19 eV per atom below their measured enthalpies.", "The cohesive energy is relative to free atoms, and not to free molecules.", "A label such as H1 counts that element's sites, in the structure's order.", "Our list of phases has no other structure of this formula, so none was compared.", "In a crystal of molecules, the gap in r²SCAN+rVV10 was typically 35 to 45% narrower than by G₀W₀ in our tests."], "values": {"formation_energy_eV_per_atom": -1.194, "energy_above_hull_meV_per_atom": 0, "cohesive_energy_eV_per_atom": 3.86, "band_gap_eV": 5.93, "gap_is_direct": false, "least_direct_gap_eV": 5.94, "density_g_per_cm3": 1.79, "volume_Å3_per_atom": 8.59, "magnetic_order": "none", "dimensions_of_bonding": 0, "is_polar": false, "nearest_neighbours_Å": {"H–O": 0.98, "N–H": 1.03, "S–O": 1.48, "Mg–O": 2.04}, "neighbours": {"N": "4 H at 1.03 Å", "H1, H2, H3, H5 and H7": "1 O at 0.98 Å, facing 1 O at 1.76 to 1.81 Å (O–H···O 165 to 176°)", "H4, H8, H9 and H10": "1 N at 1.03 Å, facing 1 O at 1.79 to 1.89 Å (N–H···O 161 to 173°)", "H6": "1 O at 0.98 Å, facing 1 O at 1.69 Å (O–H···O 171°)", "Mg": "6 O (2 at 2.04, 2 at 2.07 and 2 at 2.09 Å) [MgO₆ octahedron]", "S": "4 O (2 at 1.48 and 2 at 1.49 Å)", "O1, O3 and O5": "2 H at 0.98 Å (105 to 107° apart) and 1 Mg at 2.04 to 2.09 Å", "O2, O4, O6 and O7": "1 S at 1.48 to 1.49 Å"}, "lowest_mixture_of_other_formulas": [{"formula": "MgSO4·7H2O", "space_group": "P2_12_12_1", "share_of_atoms": 0.577, "formation_energy_eV_per_atom": -1.328, "structure_is_from": "the Materials Project"}, {"formula": "(NH4)2SO4", "space_group": "Pna2_1", "share_of_atoms": 0.385, "formation_energy_eV_per_atom": -0.92, "structure_is_from": "the Materials Project"}, {"formula": "MgSO4·H2O", "space_group": "C2/c", "share_of_atoms": 0.038, "formation_energy_eV_per_atom": -1.841, "structure_is_from": "the Materials Project"}], "energy_above_that_mixture_meV_per_atom": -3}, "measured": ["Measured at an unlisted temperature: a = 6.220 Å, b = 12.669 Å, c = 9.383 Å and β = 107.05° (Montgomery and Lingafelter, Acta Crystallographica 17, 1478, 1964; COD 9017292). The relaxed volume is 5.3% smaller. In the measured cell, the relaxed fractional coordinates put every atom but H within 0.22 Å of its measured place, and every H within 0.47 Å. A measured place of H is often rough, above all where it was found with X-rays, which hardly see H and put it too near the atom that it is bonded to.", "Measured: density 1.72 g/cm³.", "Measured: density 1.72 g/cm³ (boussingaultite, given as specific gravity).", "Measured: volume 8.94 Å³/atom (diffraction)."], "structure": {"cell": {"a": 5.956, "b": 12.657, "c": 9.328, "beta": 107.76}, "sites": [["N", "4e", 0.3891, 0.1382, 0.6386], ["H", "4e", 0.0304, 0.1815, 0.8618], ["H", "4e", 0.0359, 0.5971, 0.7663], ["H", "4e", 0.1055, 0.1296, 0.2444], ["H", "4e", 0.2437, 0.16, 0.5508], ["H", "4e", 0.3391, 0.0945, 0.2117], ["H", "4e", 0.3339, 0.6452, 0.538], ["H", "4e", 0.3519, 0.5629, 0.4179], ["H", "4e", 0.3545, 0.0679, 0.6838], ["H", "4e", 0.4342, 0.1955, 0.7206], ["H", "4e", 0.5295, 0.1252, 0.5982], ["Mg", "2a", 0, 0, 0], ["S", "4e", 0.2416, 0.6419, 0.0992], ["O", "4e", 0.047, 0.1066, 0.8409], ["O", "4e", 0.0138, 0.6815, 0.1134], ["O", "4e", 0.1701, 0.1067, 0.165], ["O", "4e", 0.2021, 0.5837, 0.9566], ["O", "4e", 0.3135, 0.5699, 0.5119], ["O", "4e", 0.3534, 0.5701, 0.2274], ["O", "4e", 0.4046, 0.7314, 0.1049]], "relaxed_in": "r²SCAN+rVV10", "before_relaxation": {"source": "a measured one from the Crystallography Open Database", "space_group": "P2_1/c", "cell": {"a": 6.22, "b": 12.669, "c": 9.383, "beta": 107.05}, "sites": [["N", "4e", 0.3611, 0.1491, 0.6321], ["H", "4e", 0.008, 0.176, 0.857], ["H", "4e", 0.059, 0.596, 0.752], ["H", "4e", 0.116, 0.134, 0.227], ["H", "4e", 0.225, 0.163, 0.558], ["H", "4e", 0.317, 0.091, 0.2], ["H", "4e", 0.325, 0.635, 0.527], ["H", "4e", 0.341, 0.566, 0.403], ["H", "4e", 0.346, 0.079, 0.674], ["H", "4e", 0.394, 0.195, 0.708], ["H", "4e", 0.487, 0.156, 0.595], ["Mg", "2a", 0, 0, 0], ["S", "4e", 0.2575, 0.6395, 0.0953], ["O", "4e", 0.0307, 0.1094, 0.8397], ["O", "4e", 0.0456, 0.6789, 0.1185], ["O", "4e", 0.1656, 0.1042, 0.1685], ["O", "4e", 0.2116, 0.5826, 0.9531], ["O", "4e", 0.2986, 0.5687, 0.4983], ["O", "4e", 0.3718, 0.5672, 0.2185], ["O", "4e", 0.4089, 0.7298, 0.0951]]}}, "notes_on_the_results": {"notes": ["DFT reaches this structure both by itself and after a learned potential has taken the relaxation's first steps. No distortion of lower symmetry was looked for, except any that an order of spins or orbitals brings, so the crystal may be unstable against one.", "Its volume ends 5% smaller than in the measured structure from which it began. The calculation leaves out thermal and zero-point expansion.", "The strongest bonds, judged by their lengths, form separate MgO₆H₁₂, NH₄ and SO₄ groups, and the shortest contact between those is H–O at 1.69 Å. Between atoms other than H it is O–O at 2.66 Å.", "The formation energy is relative to N₂ molecules, H₂ molecules, hcp Mg, orthorhombic S₈ and O₂ molecules.", "No moments survive from a start with parallel spins.", "The band gap is indirect, from the zone-boundary point k = (0.5, 0, 0) to Γ. The least direct gap lies at Γ. Here k is in the reciprocal axes of the conventional cell."]}, "run_times": {"relaxation_and_ground_state": ["The learned potential PET-MAD, first guess at the structure, which DFT may not use (78 atoms): 44 s on 4 vCPUs (Intel Xeon).", "r²SCAN+rVV10 single point, 2 runs (78 atoms, 12 k-points, spin-polarised): 11 to 23 s each on 16 vCPUs (AMD EPYC).", "r²SCAN+rVV10 relaxation, 4 runs (78 atoms): from 16 s (12 k-points, 8 steps) to 21 s (12 k-points, 9 steps) on 16 vCPUs, summing to 72 s.", "r²SCAN+rVV10 single point with band energies, 2 runs (78 atoms, 20 k-points): 17 s (bands at 22 k-points) and 85 s (bands at 72 k-points) on 16 vCPUs.", "Together these used 58 vCPU-minutes."]}}